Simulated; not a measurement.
{"formula": "Cs2LiGdI6", "space_group": "Fm-3m", "property": "magnetic ground state among collinear orders", "method": {"name": "r²SCAN+rVV10", "program": "dft", "known_error": "On compounds whose moments are Gd's in our tests, it told rightly whether a magnet has a net moment or is an antiferromagnet in 74 of 88, and gave a net moment to 14 of the 68 antiferromagnets. Its competing phases and elements may have used any of our builds. Put on one zero, their energies agreed within 0.13 meV per atom in nine of ten, but about one magnetic run in fifty ended in another state."}, "notes": ["The moments are spins alone, and a site's is that within a sphere whose radius is about 0.4 of its atom's shortest bond.", "The values with spin–orbit coupling rest on a further run, with no atom moved and the spins started along c. All the others leave it out.", "The gap of a halide in r²SCAN+rVV10 is typically 25 to 35% too narrow, by our tests.", "With spin–orbit coupling a gap in r²SCAN+rVV10 is usually too narrow, so it needn't be nearer the real one than the gap without."], "caution": "Some of these results are doubtful; see the notes after them.", "structure": {"cell": {"a": 11.901}, "sites": [["Cs", "8c", 0.25, 0.25, 0.25], ["Li", "4a", 0, 0, 0], ["Gd", "4b", 0.5, 0.5, 0.5], ["I", "24e", 0.2463, 0, 0]], "relaxed_in": "r²SCAN+rVV10", "starting_structure": "a calculated one from the Open Quantum Materials Database"}, "values": {"magnetic_order": "ferromagnetic", "kind_of_order_is_decided_in_this_method": false, "net_moment_μB_per_formula_unit": 7.0, "magnetisation_T": 0.19, "site_moments_μB": {"Gd": 7.0}, "with_spin_orbit": {"sizes_of_spin_moments_μB": {"Gd": 6.97}, "net_spin_moment_μB_per_formula_unit": 6.98}, "without_it_on_the_same_k_points": {"sizes_of_spin_moments_μB": {"Gd": 7.0}, "net_spin_moment_μB_per_formula_unit": 7.0}, "list_of_orders": [{"order": "spins opposed in 2/3 of the Gd–Gd pairs at 8.42 Å", "energy_meV_per_magnetic_atom": -0.2}, {"order": "spins opposed in half of the Gd–Gd pairs at 8.42 Å", "energy_meV_per_magnetic_atom": -0.2}, {"order": "parallel spins", "energy_meV_per_magnetic_atom": 0}]}, "ground_state": {"method": "r²SCAN+rVV10", "program": "dft", "energy_above_hull_meV_per_atom": 1}, "notes_on_the_results": {"notes": ["By their coarse meshes of k-points, the list's energies can be several meV off.", "The magnetic order is undecided, since the lowest states are too close to rank with confidence. One of them has opposed spins and no net moment, and the values are for another. The spins lie 8.4 Å or more apart and hardly couple, so they would be paramagnetic at all but the lowest temperatures.", "No state is clearly lower than this one, of those found from three collinear starts. The list's distances and energies, per Gd, are from rougher runs with fewer k-points, on the structure relaxed from parallel spins. With the full k-points, and relaxed only where that promised a gain, the best other state lies 0.2 meV per Gd lower. That is so slight that parallel spins are shown by convention."]}}